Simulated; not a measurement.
{"material": "amorphous Ta₅₁Ni₄₉", "nominal_atomic_percent": {"Ni": 49.0, "Ta": 51.0}, "how_its_cells_were_made": "The learned potential PET-MAD-S 1.6 cooled 6 melts of about 100 atoms (starting temperature 2100 to 2500 K) at 17 to 20 K/ps, with its pressure corrected to DFT's, to 45% of their starting temperature, and then to 300 K in a few ps. VASP, in r²SCAN at one k-point, without spin, then relaxed each glass's atoms and volume at 0 K. So fast a quench leaves more disorder than a real glass has, and the composition may really crystallise or unmix.", "cell": "Number 4 of 6. One cell's values scatter about the glass's.", "atoms_in_the_cell": {"Ni": 50, "Ta": 52}, "structure": {"method": "A learned potential's quench, relaxed in r²SCAN by VASP.", "cubic_cell_side_angstrom": 11.389, "positions_angstrom": {"Ni": [[2.95, 1.4, 7.1], [5.11, 6.49, 11.2], [2.56, 8.21, 5.17], [9.93, 2.95, 2.32], [5.88, 3.06, 5.43], [9.63, 2.45, 5.79], [5.4, 9.58, 7.6], [8.41, 1.2, 2.32], [9.92, 6.66, 7.27], [0.78, 2.12, 3.21], [0.86, 4.59, 1.95], [9.92, 11.05, 1.18], [1.61, 3.42, 8.0], [1.59, 0.77, 9.03], [10.93, 9.32, 11.13], [5.79, 0.56, 7.05], [2.67, 0.71, 11.3], [1.14, 11.09, 6.83], [7.24, 0.2, 0.44], [8.97, 9.64, 4.87], [5.97, 6.81, 1.97], [2.84, 3.32, 1.19], [3.7, 4.67, 10.95], [5.72, 9.21, 2.42], [8.28, 7.59, 1.98], [0.18, 0.29, 10.81], [5.0, 2.02, 0.38], [7.11, 3.05, 3.33], [10.44, 6.2, 2.38], [1.87, 0.37, 4.48], [4.92, 2.66, 7.82], [4.37, 9.02, 9.91], [10.29, 0.05, 5.88], [1.08, 4.79, 5.82], [10.11, 5.7, 9.66], [9.88, 7.22, 0.18], [3.58, 10.44, 6.07], [8.49, 9.32, 0.23], [4.31, 7.59, 3.56], [11.36, 2.7, 9.83], [3.76, 4.7, 8.65], [0.02, 10.17, 8.89], [9.64, 1.76, 0.13], [0.6, 7.38, 6.3], [6.28, 8.47, 0.17], [2.04, 8.39, 2.66], [3.28, 5.89, 5.03], [3.75, 8.32, 0.89], [4.71, 2.85, 3.04], [3.35, 3.69, 6.27]], "Ta": [[0.38, 7.48, 9.2], [7.51, 2.81, 7.36], [5.89, 0.65, 2.72], [6.43, 1.34, 9.66], [4.72, 7.8, 6.11], [7.8, 1.08, 4.86], [0.62, 9.62, 4.68], [0.96, 7.15, 0.71], [3.08, 1.12, 2.31], [10.63, 4.16, 4.25], [7.67, 5.99, 11.22], [5.85, 7.18, 8.93], [3.21, 5.9, 1.89], [10.16, 4.58, 0.42], [0.63, 2.25, 0.78], [5.39, 5.12, 4.04], [10.42, 9.16, 6.98], [2.96, 6.98, 10.06], [4.73, 10.68, 0.44], [2.34, 9.03, 7.74], [6.18, 10.16, 5.15], [10.63, 1.24, 7.99], [10.47, 8.76, 2.29], [10.44, 0.38, 3.52], [1.95, 9.77, 10.54], [8.8, 3.23, 9.7], [5.54, 5.14, 6.92], [7.58, 3.0, 0.76], [4.33, 1.23, 5.05], [10.55, 4.22, 7.51], [4.0, 11.26, 8.83], [6.02, 4.15, 9.75], [7.61, 8.01, 6.81], [8.14, 5.22, 2.72], [8.09, 4.93, 5.51], [6.94, 7.52, 4.16], [8.9, 8.21, 9.32], [1.12, 10.62, 1.82], [7.99, 5.53, 8.3], [9.24, 11.18, 10.0], [7.96, 10.15, 2.65], [5.46, 4.45, 1.32], [1.06, 6.52, 3.85], [0.9, 2.18, 5.87], [1.28, 4.73, 10.28], [2.5, 3.76, 3.9], [8.13, 10.95, 7.32], [9.76, 7.18, 4.78], [6.73, 9.96, 9.65], [3.3, 2.5, 9.79], [2.39, 6.1, 7.41], [3.7, 10.07, 3.46]]}}, "density": {"method": "The volume that VASP's r²SCAN gave after the learned potential's quench.", "known_error": "Against 31 measured amorphous metals it was 3% high on average, and its root-mean-square error in a change was 9%.", "g_per_cm3": 13.9}, "resistivity": {"method": "Calculated by the Kubo–Greenwood formula, in r²SCAN without spin, by our plane-wave PAW DFT code, at 500 eV on a shifted 3×3×3 mesh. The formula's delta function is broadened to a half-width of 0.1 eV at 1/e of its height. The conductivity is averaged over the axes. The structure is VASP's relaxed one, with no thermal motion, so the temperature enters only by the Fermi function. Spin–orbit coupling, localisation beyond the cell, and a real sample's impurities, voids and surfaces are left out.", "known_error": "It narrowly missed our bar on 93 measured amorphous metals with under 40% of Mn, Fe and Co. It was about 10% low on average, and the root-mean-square error of the logarithm was 26% (32% among films), against 53% for one constant. By a split made afterwards, the 71 that are based on transition metals give 21% against 28%, with 83% of clearly different pairs in the right order, where our bar is 85%. All ten that measure over 300 µΩ cm came out at 0.4 to 0.7 of that. Only one of the 93 held nitrogen, and none was a boride or phosphide of an early transition metal.", "at_300_k_microohm_cm": 154.0, "at_other_broadenings_microohm_cm": {"0.05 eV": 156.0, "0.2 eV": 152.0, "0.4 eV": 150.0}, "notes_on_the_results": {"cautions": ["Among the checked alloys that were calculated at 100 to 200 µΩ cm, one constant did as well as this method (22%), so a small difference from another such alloy may not be real."]}}, "density_of_states": {"method": "Our sums over the same levels, in r²SCAN without spin, by our plane-wave PAW DFT code, each broadened by exp(−x²/s²) with s = 0.15 eV, and counting both spins.", "known_error": "It wasn't checked against measurements. A measured Sommerfeld coefficient is larger than the bare one, by the electrons' coupling to vibrations and spins.", "at_the_fermi_level_per_ev_and_atom": 0.86}, "run_times": ["r²SCAN ground state and Kubo–Greenwood sums in our DFT code (102 atoms): 328 s on 16 vCPUs (AMD EPYC)."]}